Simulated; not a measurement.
{"formula": "CaNi4AsP2", "space_group": "P4/mmm", "property": "optical response and colour of a metal", "method": {"name": "r²SCAN", "program": "dft", "known_error": "In our tests on 21 metals, its reflectance near 633 nm missed the measured one by 4 percentage points in the median, but by 19 to 28 in copper, TiN and AuAl₂, and in an earlier test by 38 in VN."}, "notes": ["The spectrum is that of independent particles, without local fields or spin–orbit coupling. The free electrons' damping isn't calculated, but taken as 0.1 eV. The transitions between bands are smeared by 0.1 eV, and their lifetimes, which would smooth peaks and dips, are left out.", "A reflectance is a flat surface's at normal incidence, and the colour is that of its mirror reflection in daylight. They and ε are means over polarisations. The film is free-standing and has that mean ε, and the sunlight is AM1.5G. The sphere is far smaller than the wavelength, and a value for a range is a mean over photon energy. The dip is the lowest clear local minimum from 390 to 750 nm, and its place is only rough.", "The lowest plasmon is taken as the first energy at which ε₁ rises through zero with an ε₂ under 2, or under 5 if that zero is sharp. The strongest peak of energy loss can lie far higher. Over 8 eV ε₁ often grazes zero, so the plasmon can be many eV wide, and another zero could have counted. Its energy hasn't been tested against measurement."], "structure": {"cell": {"a": 3.898, "c": 7.258}, "sites": [["Ca", "1a", 0, 0, 0], ["Ni", "4i", 0, 0.5, 0.3138], ["As", "1b", 0, 0, 0.5], ["P", "2h", 0.5, 0.5, 0.1611]], "relaxed_in": "r²SCAN", "starting_structure": "a calculated one from the Alexandria database"}, "values": {"unscreened_plasma_energy_of_free_electrons_eV": 4.57, "least_unscreened_plasma_energy_over_polarisations_eV": 3.82, "polarisation_of_plasmon_and_onset": "across c", "lowest_plasmon_eV": 19.23, "interband_onset_eV": null, "reflectance_percent": {"450 nm": 39, "550 nm": 39, "633 nm": 41, "650 nm": 43}, "permittivity_at_633_nm": {"ε1": -0.12, "ε2": 9.5}, "dip_in_reflectance": {"wavelength_nm": 570, "reflectance_percent": 38}, "interband_ε2": {"0.5 eV": 41, "0.75 eV": 34, "1 eV": 24, "1.25 eV": 16, "1.5 eV": 13, "2 eV": 9.2, "3 eV": 10, "5 eV": 7.5}, "plasmonic_quality_−ε1/ε2_at_633_nm": 0.01, "colour_CIELAB": {"L*": 69, "a*": -1, "b*": 0, "C*": 1}, "sunlight_absorbed_by_an_opaque_piece_percent": 45, "daylight_through_a_10_nm_film_percent": 39, "width_of_hyperbolic_range_eV": 0.0, "absorption_of_a_small_sphere_in_water_um2_per_um3": {"400 to 700 nm": 20, "700 to 1350 nm": 9.0}, "mean_interband_ε2_from_800_to_2500_nm": 24}, "ground_state": {"method": "r²SCAN", "program": "dft", "energy_above_hull_meV_per_atom": 73, "magnetic_order": "none"}, "notes_on_the_results": {"notes": ["The free electrons' plasma energy is 4.57 eV (4.9 across c and 3.8 along c). The plasmon is given for light polarised across c, where the crystal conducts best. That polarisation's ε₁ first rises through zero at 1.89 eV, but with an ε₂ of 8.2 that is too damped to count as a plasmon. The lowest zero that is sharp, or has little loss, is the plasmon at 19.23 eV.", "Up to 8 eV, the mean ε₂ of the transitions between bands has a local peak of 12 at 2.4 eV. For light polarised across c, the ε₂ of the transitions between bands is already over 1 at 0.3 eV, the lowest energy that is looked at, so no onset is given. A clear window, in which it stays under 1 just above the plasmon, is looked for only where the plasmon lies under 5 eV.", "At 633 nm, by axis, ε is 1.2 + 8.2i across c and −2.7 + 12i along c. Depending on the polarisation, it reflects 36% across c and 50% along c, a contrast of 14 points.", "Between 0.5 and 5 eV, a small sphere of it in water absorbs with its most prominent peak at 1.86 eV, where its cross-section for each volume is 19 μm² per μm³ and ε is −0.65 + 8.3i for the polarisation that absorbs most. By 5 eV that cross-section has risen further, to 54. The sphere's plasmon needs ε₁ near −3.5 and a small ε₂.", "From 7.38 eV to 8 eV, the highest that is looked at, ε₁ is negative for one polarisation and positive for another, and that is the widest of several such stretches. But to count as hyperbolic it has to be larger in size than ε₂ in both, and no such range is 0.05 eV wide. Within that stretch it comes nearest at 7.64 eV, where ε is 2.3 + 7.2i across c and −1.9 + 8.1i along c."]}, "run_times": {"this_property": ["r²SCAN single point with independent-particle optics (8 atoms, 512 k-points, 116 bands, k·p interpolation between the k-points): 69 s on 4 vCPUs (AMD EPYC)."]}}